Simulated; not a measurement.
{"formula": "SrInF5", "space_group": "C2/c", "property": "Bader charges", "method": {"name": "r²SCAN, with Bader's analysis of the density", "program": "our DFT code", "known_error": "In our tests on over 100 crystals, our DFT code's and VASP's mean charges of an element differed by 0.01 e in the median, and by about 0.3 e at most, in perchlorates, where our DFT code's match a calculation with all the electrons."}, "notes": ["A Bader charge is not an oxidation state: in a salt it's usually smaller, and in an alloy it also counts how the atoms share the space.", "Our own script averages the atoms' charges, and gives any maximum of the density on a bond between two like atoms of a non-metal or metalloid to those atoms.", "The remaining notes are on the crystal's structure and ground state.", "The gap of a halide in r²SCAN is typically 25 to 35% too narrow, by our tests."], "structure": {"cell": {"a": 4.264, "b": 15.231, "c": 5.497, "beta": 92.7}, "sites": [["Sr", "4e", 0, 0.1726, 0.25], ["In", "4e", 0, 0.4244, 0.25], ["F", "4e", 0, 0.8763, 0.25], ["F", "8f", 0.0095, 0.3139, 0.0044], ["F", "8f", 0.2346, 0.4658, 0.5988]], "relaxed_in": "r²SCAN", "starting_structure": "a calculated one, made by putting other elements into a structure from the Materials Project or the Crystallography Open Database and relaxing it with the learned potential PET-OMat"}, "values": {"mean_charges_e": {"Sr": 1.75, "In": 2.22, "F": -0.79}, "mean_basin_volumes_Å3": {"Sr": 15.8, "In": 10.4, "F": 12.6}}, "ground_state": {"method": "r²SCAN", "program": "our DFT code", "energy_above_hull_meV_per_atom": 0, "magnetic_order": "none"}, "run_times": {"this_property": ["Our DFT code, r²SCAN single point with Bader charges (14 atoms, 216 k-points): 23 s on 4 vCPUs (AMD EPYC)."]}}